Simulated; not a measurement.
{"formula": "HPOF2", "space_group": "Pbca", "property": "relaxed structure and formation energy", "method": {"name": "r²SCAN+rVV10", "program": "dft", "known_error": "On molecular and organic crystals with hydrogen in our tests, none with a Hubbard U, it put 14 formation energies 0.1 eV per atom below their measured enthalpies, and made volumes 5% too small, on average. Its competing phases and elements may have used any of our builds. Put on one zero, their energies agreed within 0.13 meV per atom in nine of ten, but about one magnetic run in fifty ended in another state."}, "notes": ["The hull is built from a list of measured and predicted phases of these elements, in the same method. Most of those were relaxed by a learned potential and then loosely by DFT, which in a few left the potential's cell as it was.", "The formation energy leaves out zero-point energy, which matters with so much hydrogen.", "The cohesive energy is relative to free atoms, and not to free molecules.", "A label such as F1 counts that element's sites, in the structure's order.", "Our list of phases has no other structure of this formula, so none was compared.", "In a crystal of molecules, the gap in r²SCAN+rVV10 was typically 35 to 45% narrower than by G₀W₀ in our tests."], "structure": {"cell": {"a": 5.882, "b": 6.232, "c": 14.02}, "sites": [["H", "8c", 0.0764, 0.1529, 0.1837], ["P", "8c", 0.0587, 0.6864, 0.8536], ["O", "8c", 0.2281, 0.5812, 0.7936], ["F", "8c", 0.1108, 0.026, 0.601], ["F", "8c", 0.1582, 0.7155, 0.4461]], "relaxed_in": "r²SCAN+rVV10", "before_relaxation": {"source": "a calculated one from the Materials Project", "space_group": "Pbca", "cell": {"a": 6.007, "b": 6.494, "c": 14.867}, "sites": [["H", "8c", 0.0847, 0.1491, 0.1761], ["P", "8c", 0.0474, 0.689, 0.8552], ["O", "8c", 0.208, 0.5918, 0.7939], ["F", "8c", 0.1217, 0.0343, 0.6008], ["F", "8c", 0.1544, 0.7245, 0.4437]]}}, "values": {"formation_energy_eV_per_atom": -2.01, "energy_above_hull_meV_per_atom": 26, "cohesive_energy_eV_per_atom": 4.11, "band_gap_eV": 7.78, "gap_is_direct": true, "least_direct_gap_eV": 7.78, "density_g_per_cm3": 2.22, "volume_Å3_per_atom": 12.85, "magnetic_order": "none", "dimensions_of_bonding": 0, "is_polar": false, "nearest_neighbours_Å": {"H–P": 1.38, "P–O": 1.46, "P–F": 1.55}, "neighbours": {"H": "1 P at 1.38 Å", "P": "1 H at 1.38 Å, 1 O at 1.46 Å and 2 F at 1.55 Å", "O": "1 P at 1.46 Å", "F1": "1 P at 1.55 Å", "F2": "1 P at 1.55 Å"}, "lowest_mixture_of_other_formulas": [{"formula": "(PH4)(PF6)", "space_group": "P4/n", "share_of_atoms": 0.457, "formation_energy_eV_per_atom": -1.785, "structure_is_by_analogy": true}, {"formula": "POF3", "space_group": "P-3m1", "share_of_atoms": 0.286, "formation_energy_eV_per_atom": -2.673, "structure_is_from": "Alexandria"}, {"formula": "HPO3", "space_group": "Pbcm", "share_of_atoms": 0.238, "formation_energy_eV_per_atom": -1.918, "structure_is_from": "our own calculations"}, {"formula": "P", "share_of_atoms": 0.019}], "energy_above_that_mixture_meV_per_atom": 26}, "notes_on_the_results": {"notes": ["DFT reaches this structure both by itself and after a learned potential has taken the relaxation's first steps. No distortion of lower symmetry was looked for, except any that an order of spins or orbitals brings, so the crystal may be unstable against one.", "The strongest bonds, judged by their lengths, form separate HPOF₂ groups, and the shortest contact between those is H–O at 2.30 Å. Between atoms other than H it is F–F at 2.82 Å.", "The formation energy is relative to H₂ molecules, black P (measured enthalpies usually start from red P or else from white P, which lies higher), O₂ molecules and F₂ molecules.", "The relaxed crystal is itself among the listed phases, one from the Materials Project, and the Materials Project or the COD lists a sample in its space group.", "No moments survive from a start with parallel spins.", "The band gap is direct, at a point near k = (0, 0.07, 0). The valence bands are as high at a point near k = (0.23, 0.17, 0.08), to within 0.01 eV. Here k is in the reciprocal axes of the conventional cell."]}, "run_times": {"relaxation_and_ground_state": ["The learned potential PET-MAD, first guess at the structure, which DFT may not use (40 atoms): 15 s on 4 vCPUs (Intel Xeon).", "r²SCAN+rVV10 single point, 2 runs (40 atoms, 18 k-points, spin-polarised): 11 to 13 s each on 16 vCPUs (AMD EPYC).", "r²SCAN+rVV10 relaxation, 4 runs (40 atoms): from 12 s (18 k-points, 6 steps) to 20 s (18 k-points, 11 steps) on 16 vCPUs (AMD EPYC), summing to 59 s.", "r²SCAN+rVV10 single point with band energies, 3 runs (40 atoms, 18 k-points): from 8 s (bands at 7 k-points) to 15 s (bands at 49 k-points) on 16 vCPUs (AMD EPYC), summing to 32 s.", "Together these used 32 vCPU-minutes."]}}